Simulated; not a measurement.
{"material": "amorphous Si₀.₉Nb₀.₁O₂.₀₅ on GaN", "family": "amorphous insulators on GaN and silicon carbide", "design": {"channel": "GaN", "host": "Si", "guest": "Nb", "share": 0.1, "nitrogen": 0}, "what": "one periodic stack of amorphous Si₀.₉Nb₀.₁O₂.₀₅ and GaN(0001), with two interfaces", "formula": "Ga120Nb4H18N120O89Si35", "method": "Quenched from the melt with the learned potential PET-MAD, and partly relaxed in r²SCAN with the channel's inner planes held. The barriers use this stack's line-up, HSE06 edges for the channel, and dielectric-dependent PBE0 edges for the vibrating glass. The channel is two mirrored halves, whose backs are capped with hydrogen and face each other across a gap.", "check_against_measurements": {"summary": "Barriers for holes were compared with 18 photoemission values from three groups, mostly of simple oxides on GaN. A change of insulator within one group's values was 0.63 eV off, against 1.03 eV for predicting no change, but among the metal oxides alone it was hardly better than predicting no change. Barriers for electrons failed the same check (1.6 eV off, no better than no change), and oxynitrides, the interface's own dipole and the other properties are unchecked.", "properties": {"barrier for holes": {"bar": "missed, with an error in a change of 0.63 eV, where 0.5 was allowed and predicting no change gives 1.03", "least_change_taken_as_resolved": "0.65 eV"}}, "failed": {"barrier for electrons": "an error in a change of 1.63 eV, against a bar of 0.50 and 1.60 for predicting no change"}}, "known_limit": "Against 12 measured cases on GaN and SiC, ten of this method's conduction edges were within about 0.8 eV, as often high as low. MgO's was about 3 eV too low, and that of an oxide of Al and Ti 1.5 eV too high. So a change in the barrier for electrons between insulators was no better than predicting none.", "caveats": ["By our own rule, a cell is partly crystallised if its cations' strongest Bragg peak is over half a perfect crystal's. Glassy ones have 0.15 to 0.4 of it, and some lie between.", "The hybrid's gaps of these glasses can miss those of real films by about 2 eV either way. Silica's is 9.9 eV against a measured 8.9 (Afanas'ev and Stesmans, 2000), and MgO's barriers on GaN are 2.3 eV for holes and 0.1 for electrons, against a measured 1.2 and 2.8 (Supardan and colleagues, 2019)."], "against_photoemission": "This very pair wasn't compared. In the check's SiO₂ on GaN, the barrier for holes is within 0.1 eV of the median of 2 series of measurements (whose values span 1.2 eV). This design may miss by another amount.", "quench_ps": 13.8, "partly_crystallised": false, "strongest_bragg_peak_of_the_cations": 0.218, "barriers_ev": {"electrons": 3.307, "holes": 2.146}, "r2scan_gap_at_one_k_point_ev": 2.074, "largest_force_left_ev_angstrom": 0.295, "structure_from_learned_potential": {"lattice_angstrom": [[9.567, 5.524, 0.0], [-9.567, 5.524, 0.0], [0.0, 0.0, 47.887]], "sites_fractional": [["Ga", 0.9986, 0.5015, 0.584], ["Ga", 0.1637, 0.8446, 0.5878], ["Ga", 0.0015, 0.0039, 0.5807], ["Ga", 0.1761, 0.3548, 0.5845], ["Ga", 0.3274, 0.6677, 0.5837], ["Ga", 0.3451, 0.1665, 0.587], ["Ga", 0.4908, 0.4926, 0.5866], ["Ga", 0.6606, 0.8249, 0.584], ["Ga", 0.4894, 0.9869, 0.5876], ["Ga", 0.6678, 0.3365, 0.5892], ["Ga", 0.8336, 0.6653, 0.5846], ["Ga", 0.8299, 0.1641, 0.5864], ["N", 0.1615, 0.6767, 0.573], ["N", 0.3326, 0.9977, 0.5716], ["N", 0.1723, 0.1752, 0.5759], ["N", 0.3412, 0.5073, 0.5695], ["N", 0.498, 0.8295, 0.5703], ["N", 0.5034, 0.3346, 0.5732], ["N", 0.6627, 0.6574, 0.573], ["N", 0.8308, 0.9974, 0.5725], ["N", 0.6598, 0.1626, 0.5755], ["N", 0.8318, 0.4965, 0.5714], ["N", 0.9973, 0.8368, 0.5715], ["N", 0.9977, 0.3316, 0.5726], ["Ga", 0.166, 0.6689, 0.5318], ["Ga", 0.3335, 0.999, 0.5318], ["Ga", 0.1695, 0.1691, 0.5319], ["Ga", 0.3355, 0.5016, 0.5301], ["Ga", 0.4995, 0.8333, 0.5307], ["Ga", 0.5015, 0.334, 0.5323], ["Ga", 0.6655, 0.6645, 0.5319], ["Ga", 0.8319, 0.9996, 0.5311], ["Ga", 0.6644, 0.1662, 0.5332], ["Ga", 0.8323, 0.4986, 0.5314], ["Ga", 0.0003, 0.8324, 0.5309], ["Ga", 0.9993, 0.3329, 0.5315], ["N", 0.0, 0.5, 0.5183], ["N", 0.1667, 0.8333, 0.5183], ["N", 0.0, 0.0, 0.5183], ["N", 0.1667, 0.3333, 0.5183], ["N", 0.3333, 0.6667, 0.5183], ["N", 0.3333, 0.1667, 0.5183], ["N", 0.5, 0.5, 0.5183], ["N", 0.6667, 0.8333, 0.5183], ["N", 0.5, 0.0, 0.5183], ["N", 0.6667, 0.3333, 0.5183], ["N", 0.8333, 0.6667, 0.5183], ["N", 0.8333, 0.1667, 0.5183], ["Ga", 0.0, 0.5, 0.4774], ["Ga", 0.1667, 0.8333, 0.4774], ["Ga", 0.0, 0.0, 0.4774], ["Ga", 0.1667, 0.3333, 0.4774], ["Ga", 0.3333, 0.6667, 0.4774], ["Ga", 0.3333, 0.1667, 0.4774], ["Ga", 0.5, 0.5, 0.4774], ["Ga", 0.6667, 0.8333, 0.4774], ["Ga", 0.5, 0.0, 0.4774], ["Ga", 0.6667, 0.3333, 0.4774], ["Ga", 0.8333, 0.6667, 0.4774], ["Ga", 0.8333, 0.1667, 0.4774], ["N", 0.1667, 0.6667, 0.4641], ["N", 0.3333, 1.0, 0.4641], ["N", 0.1667, 0.1667, 0.4641], ["N", 0.3333, 0.5, 0.4641], ["N", 0.5, 0.8333, 0.4641], ["N", 0.5, 0.3333, 0.4641], ["N", 0.6667, 0.6667, 0.4641], ["N", 0.8333, 1.0, 0.4641], ["N", 0.6667, 0.1667, 0.4641], ["N", 0.8333, 0.5, 0.4641], ["N", 0.0, 0.8333, 0.4641], ["N", 1.0, 0.3333, 0.4641], ["Ga", 0.1667, 0.6667, 0.4232], ["Ga", 0.3333, 1.0, 0.4232], ["Ga", 0.1667, 0.1667, 0.4232], ["Ga", 0.3333, 0.5, 0.4232], ["Ga", 0.5, 0.8333, 0.4232], ["Ga", 0.5, 0.3333, 0.4232], ["Ga", 0.6667, 0.6667, 0.4232], ["Ga", 0.8333, 1.0, 0.4232], ["Ga", 0.6667, 0.1667, 0.4232], ["Ga", 0.8333, 0.5, 0.4232], ["Ga", 0.0, 0.8333, 0.4232], ["Ga", 1.0, 0.3333, 0.4232], ["N", 0.0, 0.5, 0.4098], ["N", 0.1667, 0.8333, 0.4098], ["N", 0.0, 0.0, 0.4098], ["N", 0.1667, 0.3333, 0.4098], ["N", 0.3333, 0.6667, 0.4098], ["N", 0.3333, 0.1667, 0.4098], ["N", 0.5, 0.5, 0.4098], ["N", 0.6667, 0.8333, 0.4098], ["N", 0.5, 0.0, 0.4098], ["N", 0.6667, 0.3333, 0.4098], ["N", 0.8333, 0.6667, 0.4098], ["N", 0.8333, 0.1667, 0.4098], ["Ga", 0.0, 0.5, 0.369], ["Ga", 0.1667, 0.8333, 0.369], ["Ga", 0.0, 0.0, 0.369], ["Ga", 0.1667, 0.3333, 0.369], ["Ga", 0.3333, 0.6667, 0.369], ["Ga", 0.3333, 0.1667, 0.369], ["Ga", 0.5, 0.5, 0.369], ["Ga", 0.6667, 0.8333, 0.369], ["Ga", 0.5, 0.0, 0.369], ["Ga", 0.6667, 0.3333, 0.369], ["Ga", 0.8333, 0.6667, 0.369], ["Ga", 0.8333, 0.1667, 0.369], ["N", 0.1667, 0.6667, 0.3556], ["N", 0.3333, 1.0, 0.3556], ["N", 0.1667, 0.1667, 0.3556], ["N", 0.3333, 0.5, 0.3556], ["N", 0.5, 0.8333, 0.3556], ["N", 0.5, 0.3333, 0.3556], ["N", 0.6667, 0.6667, 0.3556], ["N", 0.8333, 1.0, 0.3556], ["N", 0.6667, 0.1667, 0.3556], ["N", 0.8333, 0.5, 0.3556], ["N", 0.0, 0.8333, 0.3556], ["N", 1.0, 0.3333, 0.3556], ["H", 0.3333, 1.0, 0.3343], ["H", 0.1667, 0.1667, 0.3343], ["H", 0.3333, 0.5, 0.3343], ["H", 0.5, 0.8333, 0.3343], ["H", 0.6667, 0.6667, 0.3343], ["H", 0.6667, 0.1667, 0.3343], ["H", 0.8333, 0.5, 0.3343], ["H", 0.0, 0.8333, 0.3343], ["H", 1.0, 0.3333, 0.3343], ["Ga", 0.9917, 0.4988, 0.9982], ["Ga", 0.1664, 0.8367, 0.0053], ["Ga", 0.9959, 0.0004, 0.0028], ["Ga", 0.1659, 0.329, 0.0016], ["Ga", 0.3369, 0.6682, 0.9992], ["Ga", 0.327, 0.1603, 0.0022], ["Ga", 0.5007, 0.4981, 0.0027], ["Ga", 0.66, 0.8364, 0.9979], ["Ga", 0.4941, 0.9968, 0.9931], ["Ga", 0.6626, 0.3331, 0.9984], ["Ga", 0.8331, 0.6672, 0.0013], ["Ga", 0.8294, 0.159, 0.0041], ["N", 0.1644, 0.6651, 0.0114], ["N", 0.3375, 0.9974, 0.0139], ["N", 0.1634, 0.165, 0.0165], ["N", 0.3314, 0.4988, 0.0139], ["N", 0.4975, 0.8398, 0.0127], ["N", 0.4953, 0.3281, 0.0142], ["N", 0.6656, 0.6713, 0.0126], ["N", 0.8278, 0.9953, 0.0154], ["N", 0.662, 0.1631, 0.0101], ["N", 0.8267, 0.4969, 0.014], ["N", 0.0002, 0.8352, 0.0148], ["N", 0.9966, 0.3311, 0.0121], ["Ga", 0.1669, 0.6653, 0.0539], ["Ga", 0.336, 0.0005, 0.0545], ["Ga", 0.1667, 0.1668, 0.0556], ["Ga", 0.3332, 0.5, 0.0544], ["Ga", 0.5003, 0.8356, 0.0531], ["Ga", 0.4996, 0.3325, 0.0546], ["Ga", 0.6669, 0.6687, 0.0539], ["Ga", 0.8323, 0.9986, 0.0553], ["Ga", 0.6638, 0.1654, 0.0531], ["Ga", 0.8321, 0.499, 0.0541], ["Ga", 0.9996, 0.8338, 0.0554], ["Ga", 0.0003, 0.3335, 0.0541], ["N", 0.0, 0.5, 0.0676], ["N", 0.1667, 0.8333, 0.0676], ["N", 0.0, 0.0, 0.0676], ["N", 0.1667, 0.3333, 0.0676], ["N", 0.3333, 0.6667, 0.0676], ["N", 0.3333, 0.1667, 0.0676], ["N", 0.5, 0.5, 0.0676], ["N", 0.6667, 0.8333, 0.0676], ["N", 0.5, 0.0, 0.0676], ["N", 0.6667, 0.3333, 0.0676], ["N", 0.8333, 0.6667, 0.0676], ["N", 0.8333, 0.1667, 0.0676], ["Ga", 0.0, 0.5, 0.1085], ["Ga", 0.1667, 0.8333, 0.1085], ["Ga", 0.0, 0.0, 0.1085], ["Ga", 0.1667, 0.3333, 0.1085], ["Ga", 0.3333, 0.6667, 0.1085], ["Ga", 0.3333, 0.1667, 0.1085], ["Ga", 0.5, 0.5, 0.1085], ["Ga", 0.6667, 0.8333, 0.1085], ["Ga", 0.5, 0.0, 0.1085], ["Ga", 0.6667, 0.3333, 0.1085], ["Ga", 0.8333, 0.6667, 0.1085], ["Ga", 0.8333, 0.1667, 0.1085], ["N", 0.1667, 0.6667, 0.1218], ["N", 0.3333, 1.0, 0.1218], ["N", 0.1667, 0.1667, 0.1218], ["N", 0.3333, 0.5, 0.1218], ["N", 0.5, 0.8333, 0.1218], ["N", 0.5, 0.3333, 0.1218], ["N", 0.6667, 0.6667, 0.1218], ["N", 0.8333, 1.0, 0.1218], ["N", 0.6667, 0.1667, 0.1218], ["N", 0.8333, 0.5, 0.1218], ["N", 0.0, 0.8333, 0.1218], ["N", 1.0, 0.3333, 0.1218], ["Ga", 0.1667, 0.6667, 0.1627], ["Ga", 0.3333, 1.0, 0.1627], ["Ga", 0.1667, 0.1667, 0.1627], ["Ga", 0.3333, 0.5, 0.1627], ["Ga", 0.5, 0.8333, 0.1627], ["Ga", 0.5, 0.3333, 0.1627], ["Ga", 0.6667, 0.6667, 0.1627], ["Ga", 0.8333, 1.0, 0.1627], ["Ga", 0.6667, 0.1667, 0.1627], ["Ga", 0.8333, 0.5, 0.1627], ["Ga", 0.0, 0.8333, 0.1627], ["Ga", 1.0, 0.3333, 0.1627], ["N", 0.0, 0.5, 0.1761], ["N", 0.1667, 0.8333, 0.1761], ["N", 0.0, 0.0, 0.1761], ["N", 0.1667, 0.3333, 0.1761], ["N", 0.3333, 0.6667, 0.1761], ["N", 0.3333, 0.1667, 0.1761], ["N", 0.5, 0.5, 0.1761], ["N", 0.6667, 0.8333, 0.1761], ["N", 0.5, 0.0, 0.1761], ["N", 0.6667, 0.3333, 0.1761], ["N", 0.8333, 0.6667, 0.1761], ["N", 0.8333, 0.1667, 0.1761], ["Ga", 0.0, 0.5, 0.2169], ["Ga", 0.1667, 0.8333, 0.2169], ["Ga", 0.0, 0.0, 0.2169], ["Ga", 0.1667, 0.3333, 0.2169], ["Ga", 0.3333, 0.6667, 0.2169], ["Ga", 0.3333, 0.1667, 0.2169], ["Ga", 0.5, 0.5, 0.2169], ["Ga", 0.6667, 0.8333, 0.2169], ["Ga", 0.5, 0.0, 0.2169], ["Ga", 0.6667, 0.3333, 0.2169], ["Ga", 0.8333, 0.6667, 0.2169], ["Ga", 0.8333, 0.1667, 0.2169], ["N", 0.1667, 0.6667, 0.2303], ["N", 0.3333, 1.0, 0.2303], ["N", 0.1667, 0.1667, 0.2303], ["N", 0.3333, 0.5, 0.2303], ["N", 0.5, 0.8333, 0.2303], ["N", 0.5, 0.3333, 0.2303], ["N", 0.6667, 0.6667, 0.2303], ["N", 0.8333, 1.0, 0.2303], ["N", 0.6667, 0.1667, 0.2303], ["N", 0.8333, 0.5, 0.2303], ["N", 0.0, 0.8333, 0.2303], ["N", 1.0, 0.3333, 0.2303], ["H", 0.3333, 1.0, 0.2516], ["H", 0.1667, 0.1667, 0.2516], ["H", 0.3333, 0.5, 0.2516], ["H", 0.5, 0.8333, 0.2516], ["H", 0.6667, 0.6667, 0.2516], ["H", 0.6667, 0.1667, 0.2516], ["H", 0.8333, 0.5, 0.2516], ["H", 0.0, 0.8333, 0.2516], ["H", 1.0, 0.3333, 0.2516], ["O", 0.2839, 0.9365, 0.73], ["O", 0.5613, 0.255, 0.7117], ["O", 0.6147, 0.3182, 0.9616], ["O", 0.8277, 0.2061, 0.6766], ["O", 0.8207, 0.9038, 0.8274], ["O", 0.4238, 0.6801, 0.9654], ["Si", 0.1297, 0.2384, 0.8638], ["O", 0.5061, 0.967, 0.8994], ["O", 0.9551, 0.7148, 0.9128], ["Si", 0.1521, 0.4074, 0.7154], ["Si", 0.3872, 0.788, 0.8059], ["O", 0.2656, 0.9894, 0.7812], ["Si", 0.9616, 0.7021, 0.8792], ["O", 0.0881, 0.7809, 0.6925], ["O", 0.9865, 0.3441, 0.7171], ["O", 0.176, 0.6344, 0.6571], ["Si", 0.3123, 0.193, 0.9057], ["O", 0.1634, 0.1375, 0.9218], ["O", 0.3437, 0.8119, 0.6951], ["O", 0.9975, 0.0481, 0.9664], ["Si", 0.2529, 0.9742, 0.8147], ["O", 0.1681, 0.4956, 0.962], ["O", 0.8477, 0.6205, 0.8158], ["Si", 0.9706, 0.929, 0.8398], ["O", 0.065, 0.0097, 0.7049], ["O", 0.4305, 0.3923, 0.6805], ["O", 0.1725, 0.3713, 0.843], ["O", 0.8846, 0.6208, 0.7244], ["O", 0.5081, 0.4869, 0.9633], ["Si", 0.852, 0.1911, 0.7095], ["O", 0.256, 0.0851, 0.9679], ["O", 0.5557, 0.864, 0.8121], ["O", 0.5679, 0.7887, 0.9165], ["O", 0.3814, 0.4114, 0.6212], ["O", 0.2839, 0.3763, 0.7923], ["Si", 0.4744, 0.3437, 0.7124], ["O", 0.4332, 0.8735, 0.6203], ["O", 0.5492, 0.2978, 0.8615], ["O", 0.9591, 0.2906, 0.935], ["O", 0.9664, 0.4813, 0.6263], ["O", 0.8979, 0.0163, 0.6615], ["Si", 0.1151, 0.4975, 0.6382], ["O", 0.7981, 0.8101, 0.9292], ["Si", 0.5353, 0.8369, 0.6391], ["Si", 0.8417, 0.5269, 0.6374], ["O", 0.6288, 0.7922, 0.6209], ["O", 0.1579, 0.9103, 0.623], ["O", 0.0931, 0.5471, 0.9126], ["Si", 0.3622, 0.9615, 0.7598], ["O", 0.2084, 0.1474, 0.6489], ["Si", 0.9109, 0.9611, 0.6923], ["O", 0.7129, 0.3844, 0.7533], ["Si", 0.3078, 0.676, 0.678], ["O", 0.2692, 0.2379, 0.8767], ["Si", 0.5051, 0.8246, 0.8892], ["Si", 0.1761, 0.1565, 0.718], ["O", 0.3721, 0.8271, 0.7731], ["Si", 0.5712, 0.4086, 0.9426], ["O", 0.1179, 0.7271, 0.8743], ["Si", 0.4005, 0.9694, 0.9236], ["O", 0.6217, 0.5005, 0.7141], ["O", 0.6993, 0.5335, 0.9262], ["Si", 0.6283, 0.2283, 0.739], ["O", 0.8009, 0.0387, 0.9146], ["Nb", 0.7433, 0.3469, 0.8655], ["O", 0.9375, 0.4843, 0.9618], ["Si", 0.8031, 0.0885, 0.6535], ["O", 0.8633, 0.567, 0.6701], ["Si", 0.7155, 0.8935, 0.932], ["Si", 0.2766, 0.347, 0.7595], ["Si", 0.2717, 0.0391, 0.6416], ["Si", 0.1537, 0.1357, 0.9549], ["Si", 0.7318, 0.5282, 0.7385], ["O", 0.8501, 0.7932, 0.6904], ["O", 0.4195, 0.3801, 0.7439], ["O", 0.4037, 0.1412, 0.6219], ["O", 0.3279, 0.5015, 0.9124], ["O", 0.7008, 0.3933, 0.6262], ["O", 0.4403, 0.3263, 0.9216], ["O", 0.3549, 0.074, 0.9086], ["O", 0.7894, 0.255, 0.894], ["O", 0.714, 0.6144, 0.7642], ["O", 0.2217, 0.3022, 0.9654], ["O", 0.5137, 0.1036, 0.7587], ["Nb", 0.2901, 0.338, 0.6549], ["O", 0.6034, 0.8347, 0.863], ["O", 0.6388, 0.9727, 0.6572], ["O", 0.6106, 0.6646, 0.8211], ["O", 0.5754, 0.3644, 0.8089], ["O", 0.8475, 0.1581, 0.6235], ["O", 0.0465, 0.0914, 0.848], ["O", 0.3124, 0.8658, 0.823], ["O", 0.3291, 0.618, 0.8149], ["O", 0.7329, 0.1727, 0.7306], ["O", 0.8593, 0.0461, 0.713], ["O", 0.1592, 0.1849, 0.7508], ["Si", 0.2034, 0.6973, 0.8984], ["O", 0.8811, 0.6975, 0.9655], ["Si", 0.3045, 0.4578, 0.8218], ["O", 0.3447, 0.1323, 0.8279], ["Si", 0.4599, 0.2957, 0.834], ["O", 0.9338, 0.8191, 0.8653], ["O", 0.2042, 0.5203, 0.6098], ["O", 0.0214, 0.2401, 0.8861], ["O", 0.0887, 0.9146, 0.8218], ["O", 0.8459, 0.5434, 0.871], ["Si", 0.2519, 0.889, 0.6977], ["Nb", 0.3413, 0.5032, 0.9478], ["Nb", 0.6845, 0.5623, 0.8023], ["O", 0.4392, 0.7016, 0.6591], ["O", 0.3416, 0.7099, 0.8832], ["O", 0.326, 0.1855, 0.7101], ["O", 0.2615, 0.8126, 0.9235], ["O", 0.216, 0.442, 0.7464], ["O", 0.2565, 0.5432, 0.6978], ["O", 0.1305, 0.3722, 0.652], ["Si", 0.8912, 0.2011, 0.9065], ["O", 0.4139, 0.4163, 0.8367], ["O", 0.8779, 0.6674, 0.621], ["Si", 0.6506, 0.8209, 0.8313], ["O", 0.6956, 0.9254, 0.9641], ["Si", 0.9197, 0.6918, 0.6938], ["Si", 0.0358, 0.4572, 0.9412], ["Si", 0.8318, 0.6872, 0.934], ["O", 0.1658, 0.2807, 0.7001], ["O", 0.4611, 0.9999, 0.9553], ["O", 0.3058, 0.9973, 0.6715], ["O", 0.7967, 0.3055, 0.8355]]}, "structure_after_r2scan": {"lattice_angstrom": [[9.567, 5.524, 0.0], [-9.567, 5.524, 0.0], [0.0, 0.0, 47.887]], "sites_fractional": [["Ga", 0.0009, 0.4985, 0.5844], ["Ga", 0.1627, 0.8417, 0.5876], ["Ga", 0.0022, 0.0018, 0.5817], ["Ga", 0.1771, 0.354, 0.5849], ["Ga", 0.3312, 0.6731, 0.5863], ["Ga", 0.3456, 0.1642, 0.5877], ["Ga", 0.4919, 0.4936, 0.5879], ["Ga", 0.6597, 0.8185, 0.5834], ["Ga", 0.4872, 0.9817, 0.5867], ["Ga", 0.6677, 0.3339, 0.5891], ["Ga", 0.8349, 0.6618, 0.5851], ["Ga", 0.8314, 0.1607, 0.5863], ["N", 0.1627, 0.6748, 0.5733], ["N", 0.332, 0.9955, 0.5716], ["N", 0.1733, 0.1737, 0.5761], ["N", 0.3432, 0.5098, 0.5705], ["N", 0.5023, 0.8308, 0.5695], ["N", 0.5029, 0.3332, 0.5737], ["N", 0.6655, 0.6537, 0.5725], ["N", 0.8301, 0.9925, 0.5726], ["N", 0.6603, 0.1596, 0.576], ["N", 0.8335, 0.4937, 0.5717], ["N", 0.9968, 0.8342, 0.5717], ["N", 0.9976, 0.3285, 0.5723], ["Ga", 0.1667, 0.6687, 0.5323], ["Ga", 0.3333, 0.9988, 0.5317], ["Ga", 0.1695, 0.1691, 0.5323], ["Ga", 0.3362, 0.5026, 0.531], ["Ga", 0.4997, 0.8332, 0.5305], ["Ga", 0.5013, 0.3343, 0.5328], ["Ga", 0.6658, 0.6635, 0.5319], ["Ga", 0.8318, 0.9988, 0.5313], ["Ga", 0.6646, 0.1657, 0.5333], ["Ga", 0.8327, 0.4985, 0.5317], ["Ga", 0.9999, 0.8321, 0.5312], ["Ga", 0.9994, 0.3328, 0.5316], ["N", 0.0, 0.5, 0.5183], ["N", 0.1667, 0.8333, 0.5183], ["N", 0.0, 0.0, 0.5183], ["N", 0.1667, 0.3333, 0.5183], ["N", 0.3333, 0.6667, 0.5183], ["N", 0.3333, 0.1667, 0.5183], ["N", 0.5, 0.5, 0.5183], ["N", 0.6667, 0.8333, 0.5183], ["N", 0.5, 0.0, 0.5183], ["N", 0.6667, 0.3333, 0.5183], ["N", 0.8333, 0.6667, 0.5183], ["N", 0.8333, 0.1667, 0.5183], ["Ga", 0.0, 0.5, 0.4774], ["Ga", 0.1667, 0.8333, 0.4774], ["Ga", 0.0, 0.0, 0.4774], ["Ga", 0.1667, 0.3333, 0.4774], ["Ga", 0.3333, 0.6667, 0.4774], ["Ga", 0.3333, 0.1667, 0.4774], ["Ga", 0.5, 0.5, 0.4774], ["Ga", 0.6667, 0.8333, 0.4774], ["Ga", 0.5, 0.0, 0.4774], ["Ga", 0.6667, 0.3333, 0.4774], ["Ga", 0.8333, 0.6667, 0.4774], ["Ga", 0.8333, 0.1667, 0.4774], ["N", 0.1667, 0.6667, 0.4641], ["N", 0.3333, 1.0, 0.4641], ["N", 0.1667, 0.1667, 0.4641], ["N", 0.3333, 0.5, 0.4641], ["N", 0.5, 0.8333, 0.4641], ["N", 0.5, 0.3333, 0.4641], ["N", 0.6667, 0.6667, 0.4641], ["N", 0.8333, 1.0, 0.4641], ["N", 0.6667, 0.1667, 0.4641], ["N", 0.8333, 0.5, 0.4641], ["N", 0.0, 0.8333, 0.4641], ["N", 1.0, 0.3333, 0.4641], ["Ga", 0.1667, 0.6667, 0.4232], ["Ga", 0.3333, 1.0, 0.4232], ["Ga", 0.1667, 0.1667, 0.4232], ["Ga", 0.3333, 0.5, 0.4232], ["Ga", 0.5, 0.8333, 0.4232], ["Ga", 0.5, 0.3333, 0.4232], ["Ga", 0.6667, 0.6667, 0.4232], ["Ga", 0.8333, 1.0, 0.4232], ["Ga", 0.6667, 0.1667, 0.4232], ["Ga", 0.8333, 0.5, 0.4232], ["Ga", 0.0, 0.8333, 0.4232], ["Ga", 1.0, 0.3333, 0.4232], ["N", 0.0, 0.5, 0.4098], ["N", 0.1667, 0.8333, 0.4098], ["N", 0.0, 0.0, 0.4098], ["N", 0.1667, 0.3333, 0.4098], ["N", 0.3333, 0.6667, 0.4098], ["N", 0.3333, 0.1667, 0.4098], ["N", 0.5, 0.5, 0.4098], ["N", 0.6667, 0.8333, 0.4098], ["N", 0.5, 0.0, 0.4098], ["N", 0.6667, 0.3333, 0.4098], ["N", 0.8333, 0.6667, 0.4098], ["N", 0.8333, 0.1667, 0.4098], ["Ga", 0.0, 0.5, 0.369], ["Ga", 0.1667, 0.8333, 0.369], ["Ga", 0.0, 0.0, 0.369], ["Ga", 0.1667, 0.3333, 0.369], ["Ga", 0.3333, 0.6667, 0.369], ["Ga", 0.3333, 0.1667, 0.369], ["Ga", 0.5, 0.5, 0.369], ["Ga", 0.6667, 0.8333, 0.369], ["Ga", 0.5, 0.0, 0.369], ["Ga", 0.6667, 0.3333, 0.369], ["Ga", 0.8333, 0.6667, 0.369], ["Ga", 0.8333, 0.1667, 0.369], ["N", 0.1667, 0.6667, 0.3556], ["N", 0.3333, 1.0, 0.3556], ["N", 0.1667, 0.1667, 0.3556], ["N", 0.3333, 0.5, 0.3556], ["N", 0.5, 0.8333, 0.3556], ["N", 0.5, 0.3333, 0.3556], ["N", 0.6667, 0.6667, 0.3556], ["N", 0.8333, 1.0, 0.3556], ["N", 0.6667, 0.1667, 0.3556], ["N", 0.8333, 0.5, 0.3556], ["N", 0.0, 0.8333, 0.3556], ["N", 1.0, 0.3333, 0.3556], ["H", 0.3333, 1.0, 0.3343], ["H", 0.1667, 0.1667, 0.3343], ["H", 0.3333, 0.5, 0.3343], ["H", 0.5, 0.8333, 0.3343], ["H", 0.6667, 0.6667, 0.3343], ["H", 0.6667, 0.1667, 0.3343], ["H", 0.8333, 0.5, 0.3343], ["H", 0.0, 0.8333, 0.3343], ["H", 1.0, 0.3333, 0.3343], ["Ga", 0.9977, 0.5061, 0.9993], ["Ga", 0.171, 0.8501, 0.0022], ["Ga", 0.9982, 0.0061, 0.0021], ["Ga", 0.1682, 0.3318, 0.9987], ["Ga", 0.3381, 0.6729, 0.9988], ["Ga", 0.3256, 0.1614, 0.0022], ["Ga", 0.5028, 0.5013, 0.0019], ["Ga", 0.6681, 0.8403, 0.9982], ["Ga", 0.4999, 0.0027, 0.9942], ["Ga", 0.6657, 0.3385, 0.9983], ["Ga", 0.8364, 0.6712, 0.0013], ["Ga", 0.8341, 0.1654, 0.004], ["N", 0.1692, 0.6753, 0.0114], ["N", 0.3438, 0.0028, 0.0145], ["N", 0.1645, 0.1694, 0.0165], ["N", 0.3332, 0.5022, 0.0129], ["N", 0.5023, 0.841, 0.0119], ["N", 0.4967, 0.3308, 0.0135], ["N", 0.668, 0.6731, 0.0131], ["N", 0.8309, 0.0006, 0.0153], ["N", 0.6666, 0.1693, 0.0105], ["N", 0.8307, 0.5013, 0.0139], ["N", 0.0026, 0.8407, 0.0145], ["N", 0.0011, 0.3364, 0.0122], ["Ga", 0.1677, 0.668, 0.0534], ["Ga", 0.3357, 0.0003, 0.0546], ["Ga", 0.1665, 0.1674, 0.0554], ["Ga", 0.3327, 0.4998, 0.0537], ["Ga", 0.5006, 0.8354, 0.0528], ["Ga", 0.4994, 0.3327, 0.0541], ["Ga", 0.667, 0.6685, 0.0539], ["Ga", 0.8328, 0.999, 0.0553], ["Ga", 0.6645, 0.1662, 0.0532], ["Ga", 0.8325, 0.4997, 0.0541], ["Ga", 0.0006, 0.8346, 0.0549], ["Ga", 0.0015, 0.3343, 0.0539], ["N", 0.0, 0.5, 0.0676], ["N", 0.1667, 0.8333, 0.0676], ["N", 0.0, 0.0, 0.0676], ["N", 0.1667, 0.3333, 0.0676], ["N", 0.3333, 0.6667, 0.0676], ["N", 0.3333, 0.1667, 0.0676], ["N", 0.5, 0.5, 0.0676], ["N", 0.6667, 0.8333, 0.0676], ["N", 0.5, 0.0, 0.0676], ["N", 0.6667, 0.3333, 0.0676], ["N", 0.8333, 0.6667, 0.0676], ["N", 0.8333, 0.1667, 0.0676], ["Ga", 0.0, 0.5, 0.1085], ["Ga", 0.1667, 0.8333, 0.1085], ["Ga", 0.0, 0.0, 0.1085], ["Ga", 0.1667, 0.3333, 0.1085], ["Ga", 0.3333, 0.6667, 0.1085], ["Ga", 0.3333, 0.1667, 0.1085], ["Ga", 0.5, 0.5, 0.1085], ["Ga", 0.6667, 0.8333, 0.1085], ["Ga", 0.5, 0.0, 0.1085], ["Ga", 0.6667, 0.3333, 0.1085], ["Ga", 0.8333, 0.6667, 0.1085], ["Ga", 0.8333, 0.1667, 0.1085], ["N", 0.1667, 0.6667, 0.1218], ["N", 0.3333, 1.0, 0.1218], ["N", 0.1667, 0.1667, 0.1218], ["N", 0.3333, 0.5, 0.1218], ["N", 0.5, 0.8333, 0.1218], ["N", 0.5, 0.3333, 0.1218], ["N", 0.6667, 0.6667, 0.1218], ["N", 0.8333, 1.0, 0.1218], ["N", 0.6667, 0.1667, 0.1218], ["N", 0.8333, 0.5, 0.1218], ["N", 0.0, 0.8333, 0.1218], ["N", 1.0, 0.3333, 0.1218], ["Ga", 0.1667, 0.6667, 0.1627], ["Ga", 0.3333, 1.0, 0.1627], ["Ga", 0.1667, 0.1667, 0.1627], ["Ga", 0.3333, 0.5, 0.1627], ["Ga", 0.5, 0.8333, 0.1627], ["Ga", 0.5, 0.3333, 0.1627], ["Ga", 0.6667, 0.6667, 0.1627], ["Ga", 0.8333, 1.0, 0.1627], ["Ga", 0.6667, 0.1667, 0.1627], ["Ga", 0.8333, 0.5, 0.1627], ["Ga", 0.0, 0.8333, 0.1627], ["Ga", 1.0, 0.3333, 0.1627], ["N", 0.0, 0.5, 0.1761], ["N", 0.1667, 0.8333, 0.1761], ["N", 0.0, 0.0, 0.1761], ["N", 0.1667, 0.3333, 0.1761], ["N", 0.3333, 0.6667, 0.1761], ["N", 0.3333, 0.1667, 0.1761], ["N", 0.5, 0.5, 0.1761], ["N", 0.6667, 0.8333, 0.1761], ["N", 0.5, 0.0, 0.1761], ["N", 0.6667, 0.3333, 0.1761], ["N", 0.8333, 0.6667, 0.1761], ["N", 0.8333, 0.1667, 0.1761], ["Ga", 0.0, 0.5, 0.2169], ["Ga", 0.1667, 0.8333, 0.2169], ["Ga", 0.0, 0.0, 0.2169], ["Ga", 0.1667, 0.3333, 0.2169], ["Ga", 0.3333, 0.6667, 0.2169], ["Ga", 0.3333, 0.1667, 0.2169], ["Ga", 0.5, 0.5, 0.2169], ["Ga", 0.6667, 0.8333, 0.2169], ["Ga", 0.5, 0.0, 0.2169], ["Ga", 0.6667, 0.3333, 0.2169], ["Ga", 0.8333, 0.6667, 0.2169], ["Ga", 0.8333, 0.1667, 0.2169], ["N", 0.1667, 0.6667, 0.2303], ["N", 0.3333, 1.0, 0.2303], ["N", 0.1667, 0.1667, 0.2303], ["N", 0.3333, 0.5, 0.2303], ["N", 0.5, 0.8333, 0.2303], ["N", 0.5, 0.3333, 0.2303], ["N", 0.6667, 0.6667, 0.2303], ["N", 0.8333, 1.0, 0.2303], ["N", 0.6667, 0.1667, 0.2303], ["N", 0.8333, 0.5, 0.2303], ["N", 0.0, 0.8333, 0.2303], ["N", 1.0, 0.3333, 0.2303], ["H", 0.3333, 1.0, 0.2516], ["H", 0.1667, 0.1667, 0.2516], ["H", 0.3333, 0.5, 0.2516], ["H", 0.5, 0.8333, 0.2516], ["H", 0.6667, 0.6667, 0.2516], ["H", 0.6667, 0.1667, 0.2516], ["H", 0.8333, 0.5, 0.2516], ["H", 0.0, 0.8333, 0.2516], ["H", 1.0, 0.3333, 0.2516], ["O", 0.2739, 0.9202, 0.7304], ["O", 0.5552, 0.2413, 0.712], ["O", 0.6399, 0.352, 0.9612], ["O", 0.8149, 0.1759, 0.6753], ["O", 0.825, 0.9005, 0.8284], ["O", 0.3763, 0.666, 0.9617], ["Si", 0.1393, 0.2315, 0.866], ["O", 0.5295, 0.9746, 0.9014], ["O", 0.9716, 0.7164, 0.9144], ["Si", 0.1381, 0.3889, 0.7155], ["Si", 0.3854, 0.7761, 0.806], ["O", 0.2587, 0.973, 0.7815], ["Si", 0.9799, 0.6995, 0.8809], ["O", 0.083, 0.7638, 0.6926], ["O", 0.9714, 0.3198, 0.7156], ["O", 0.1731, 0.6254, 0.6571], ["Si", 0.3336, 0.2021, 0.9064], ["O", 0.1841, 0.1362, 0.9227], ["O", 0.3415, 0.8028, 0.695], ["O", 0.0063, 0.0747, 0.9664], ["Si", 0.2416, 0.9523, 0.8148], ["O", 0.1405, 0.4178, 0.9581], ["O", 0.7671, 0.5323, 0.8277], ["Si", 0.9703, 0.9185, 0.8416], ["O", 0.0634, 0.9982, 0.7024], ["O", 0.4319, 0.3884, 0.6824], ["O", 0.1842, 0.36, 0.8439], ["O", 0.8854, 0.6016, 0.7258], ["O", 0.5222, 0.5121, 0.9625], ["Si", 0.8394, 0.1649, 0.7083], ["O", 0.2272, 0.0427, 0.9711], ["O", 0.5535, 0.8607, 0.8126], ["O", 0.5891, 0.7896, 0.9162], ["O", 0.3822, 0.408, 0.6224], ["O", 0.2686, 0.3572, 0.7923], ["Si", 0.4709, 0.3328, 0.7142], ["O", 0.4067, 0.83, 0.6177], ["O", 0.5666, 0.2854, 0.8535], ["O", 0.9156, 0.3124, 0.9278], ["O", 0.9608, 0.4707, 0.6268], ["O", 0.8794, 0.9818, 0.6607], ["Si", 0.1095, 0.4863, 0.6388], ["O", 0.8377, 0.8428, 0.9258], ["Si", 0.5175, 0.8063, 0.6374], ["Si", 0.8369, 0.5166, 0.638], ["O", 0.5955, 0.7461, 0.6183], ["O", 0.1524, 0.9091, 0.6224], ["O", 0.1264, 0.5645, 0.9149], ["Si", 0.3548, 0.9449, 0.7601], ["O", 0.2127, 0.1452, 0.6495], ["Si", 0.904, 0.939, 0.692], ["O", 0.7193, 0.3591, 0.7527], ["Si", 0.2997, 0.6628, 0.6791], ["O", 0.2864, 0.2417, 0.8773], ["Si", 0.5242, 0.8318, 0.8902], ["Si", 0.1711, 0.1424, 0.7172], ["O", 0.3678, 0.8122, 0.773], ["Si", 0.5882, 0.4349, 0.942], ["O", 0.1437, 0.7482, 0.8764], ["Si", 0.4258, 0.9848, 0.9246], ["O", 0.6213, 0.4861, 0.7183], ["O", 0.7064, 0.5597, 0.9238], ["Si", 0.6216, 0.2065, 0.7384], ["O", 0.8047, 0.0519, 0.9144], ["Nb", 0.7715, 0.3633, 0.8541], ["O", 0.9769, 0.5199, 0.9623], ["Si", 0.7984, 0.066, 0.6514], ["O", 0.8571, 0.5503, 0.671], ["Si", 0.7355, 0.9046, 0.931], ["Si", 0.2616, 0.3276, 0.7596], ["Si", 0.2685, 0.0322, 0.642], ["Si", 0.1626, 0.1298, 0.9555], ["Si", 0.736, 0.5067, 0.7414], ["O", 0.8439, 0.7718, 0.6923], ["O", 0.407, 0.3673, 0.7444], ["O", 0.4026, 0.1284, 0.6221], ["O", 0.336, 0.4961, 0.9108], ["O", 0.6964, 0.3846, 0.6262], ["O", 0.4559, 0.3398, 0.9221], ["O", 0.3873, 0.0923, 0.9088], ["O", 0.7959, 0.2388, 0.8794], ["O", 0.7268, 0.5875, 0.7692], ["O", 0.2656, 0.2936, 0.9675], ["O", 0.5059, 0.0857, 0.7584], ["Nb", 0.2927, 0.3347, 0.6565], ["O", 0.6157, 0.8404, 0.8631], ["O", 0.6307, 0.9573, 0.6492], ["O", 0.6076, 0.6654, 0.8197], ["O", 0.5355, 0.323, 0.8001], ["O", 0.864, 0.1463, 0.6227], ["O", 0.0533, 0.0788, 0.852], ["O", 0.3028, 0.846, 0.8227], ["O", 0.3304, 0.606, 0.8142], ["O", 0.7141, 0.1397, 0.728], ["O", 0.8531, 0.0244, 0.7124], ["O", 0.1485, 0.1656, 0.7499], ["Si", 0.2273, 0.7148, 0.9003], ["O", 0.874, 0.7083, 0.9655], ["Si", 0.3058, 0.4467, 0.8211], ["O", 0.329, 0.1082, 0.829], ["Si", 0.4545, 0.2685, 0.83], ["O", 0.9326, 0.8007, 0.8656], ["O", 0.1948, 0.5102, 0.6099], ["O", 0.0383, 0.2431, 0.889], ["O", 0.0778, 0.8963, 0.8216], ["O", 0.8888, 0.5361, 0.8736], ["Si", 0.2455, 0.8759, 0.698], ["Nb", 0.3389, 0.494, 0.9462], ["Nb", 0.6422, 0.5248, 0.8046], ["O", 0.4331, 0.6854, 0.6608], ["O", 0.3606, 0.721, 0.8846], ["O", 0.3224, 0.174, 0.7101], ["O", 0.2836, 0.832, 0.925], ["O", 0.1969, 0.4193, 0.7467], ["O", 0.2416, 0.5301, 0.699], ["O", 0.1293, 0.3645, 0.6527], ["Si", 0.8866, 0.2079, 0.9016], ["O", 0.4316, 0.4124, 0.8323], ["O", 0.8741, 0.6579, 0.6217], ["Si", 0.6538, 0.8202, 0.8312], ["O", 0.7035, 0.9168, 0.9635], ["Si", 0.9151, 0.6722, 0.6953], ["Si", 0.0379, 0.4582, 0.9397], ["Si", 0.8461, 0.7054, 0.9329], ["O", 0.162, 0.2691, 0.6996], ["O", 0.4839, 0.0224, 0.9564], ["O", 0.2974, 0.9822, 0.6714], ["O", 0.8397, 0.3339, 0.8248]]}, "definitions": "The barrier for holes is the channel's valence edge less the insulator's, and that for electrons is the insulator's conduction edge less the channel's. By our own rule, the glass's valence edge passes over one filled level for every 20 anions, which in oxides usually puts it 0.2 to 0.7 eV under the highest, and with nitrogen can put it further. Its conduction edge passes over up to as many empty levels that are spread over fewer than ten atoms.", "run_times": ["r²SCAN and HSE06 on the channel's crystal (4 atoms): 11 s on 16 vCPUs (Intel Xeon).", "melt, quench and vibrations of the glass with PET-MAD, 6 runs (113 atoms): 2,603 to 3,051 s each on 4 vCPUs (AMD EPYC).", "r²SCAN relaxation of the glass in the DFT code, 6 runs (113 atoms): 96 to 999 s each on 16 vCPUs (AMD EPYC, Intel Xeon).", "levels of the glass in the DFT code, once with HSE06 and twice with dielectric-dependent PBE0, 6 runs (113 atoms): 192 to 512 s each on 16 vCPUs (AMD EPYC, Intel Xeon).", "melt and quench of the insulator on the channel with PET-MAD, 10 runs (296 atoms): 634 to 1,875 s each on 16 vCPUs (AMD EPYC, Intel Xeon).", "r²SCAN relaxation of the stack in the DFT code, 10 runs (386 atoms): 375 to 1,312 s each on 16 vCPUs (AMD EPYC, Intel Xeon)."]}